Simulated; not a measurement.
{"fragment": "SiBrN(CH3)2", "formula": "SiC2H6NBr", "face": "Mo₃Si(110)", "about": "Part of a network of reactions for the thermal atomic layer deposition of Mo3Si on itself. The slab was cut from the crystal at rev-vdW-DF2's lattice (a = 4.891 Å), and is 6.7 Å thick, with its lowest 44% of atoms held and Si outermost. In rev-vdW-DF2 it had the lowest surface energy of 15 endings of 5 low-index faces that aren't polar, each in its smallest cell, at chemical potentials midway between those of the film's equilibria with its two neighbouring solids. In rev-vdW-DF2's tests of this slab with Cl, CO and an adatom, a finer k-mesh than the energies' moved an energy of adsorption by up to 0.008 eV (0.5%), a wider cell (where the site was the same) by 0.005 eV (0.3%), and more held layers by 0.05 eV (3.1%), where the percentages are of those energies' mean size.", "method": "Plane-wave PAW DFT. rev-vdW-DF2 made the structures and vibrations, from starts that learned potentials proposed, and r²SCAN+rVV10, optB88-vdW and RPBE are single points on those structures. optB88-vdW is close kin to rev-vdW-DF2, so their agreement shows little, and RPBE has no dispersion, so it binds large fragments too weakly. A star marks what is adsorbed. Each fragment is alone in its cell on a clean face, where a film that grows is crowded and rough. Energies are electronic, with no zero-point energy unless they say so. The slab is Mo48Si24, with its lowest 32 atoms held, in a cell of 1.35 nm² by 22.5 Å, with a dipole correction. Its k-mesh is 2×2 shifted for structures and 3×3 shifted for energies, which are extrapolated from a Gaussian smearing of 0.2 eV. Each energy had a search for lower electronic states. rev-vdW-DF2's also tested for a magnet, and the other methods have spin only where it found one. Free molecules and solids were relaxed in rev-vdW-DF2 too, in cells and meshes of their own, and each method has one cutoff for them and the slab. Atoms count as bonded within 1.22 times the sum of their covalent radii plus 0.1 Å, and hollows of different stacking aren't told apart. Wavenumbers are with the slab held still, so by the reduced mass the stretch of a bond to one of its atoms is too low, by up to about half where that atom is much the lighter.", "search": "The learned potential PET-MAD relaxed 112 starts, which were made by docking it at random sites. It then tried 96 changes to the lowest. Another learned potential relaxed 144 more starts. DFT relaxed 5 of the proposed structures.", "known_errors": ["Against 9 binding energies of H, O and small molecules on Ru, Rh and Ir, derived from measurements, the mean absolute error was 0.33 eV (29% of the mean size) in rev-vdW-DF2, 0.49 (43%) in r²SCAN+rVV10, 0.33 (29%) in optB88-vdW and 0.29 (25%) in RPBE. In rev-vdW-DF2, all of them were too strong. RPBE's error is mostly that of NH₃ and two alkanes, which it binds too weakly or not at all. In rev-vdW-DF2, 7 differences between them of over 0.2 eV (0.61 on average) were 25% off, and 100% had the right sign. So rev-vdW-DF2 missed our pass mark (0.2 eV and 25%, with differences under 50% off and 85% right in sign). Trends between faces are barely tested. No measured case had a halogen, a precursor or a large ligand, or was on Mo or a compound.", "A random 75 early fragments were searched again, about three times as hard and from another seed. In rev-vdW-DF2 that found a state over 0.1 eV lower (3% of a mean formation energy) in 6 of them, by at most 0.8 eV. The larger ones among them had had about 50 to 65 starts on PET-MAD, where later ones have 112."], "first_starts_that_became_something_else_on_PET-MAD": {"SiN(CH3)2* + Br*": 12}, "formation_energy_eV": {"reaction": "2 CH4(g) + NH3(g) + SiH4(g) + HBr(g) → SiBrN(CH3)2* + 5 H2(g)", "rev-vdW-DF2": -0.9, "r²SCAN+rVV10": -0.71, "optB88-vdW": -0.93, "RPBE": 0.78, "range": "1.71 eV, 206% of their mean size (0.22 eV without RPBE)", "signs": "differ, but only by RPBE's"}, "in_rev-vdW-DF2": {"bonded": "N to 1 Mo; Si to 2 Mo and 1 Si", "bonds_to_the_slab_Å": {"N5–Mo(s)": [2.37], "Si10–Si(s)": [2.35], "Si10–Mo(s)": [2.47, 2.93]}, "own_bonds_Å": {"C1–N5": 1.48, "N5–C6": 1.49, "N5–Si10": 1.84, "Si10–Br11": 2.28}, "bader_charge_e": -0.16, "bader_charges_e": {"C1": 0.29, "N5": -1.35, "C6": 0.28, "Si10": 1.17, "Br11": -0.65}, "work_function_eV": {"clean": 4.7, "with_it": 4.54}, "d_band_centre_of_the_bonded_atoms_when_clean_eV": -0.28, "largest_move_of_a_slab_atom_Å": 0.16, "wavenumbers_cm-1": "33 49 102 103 163 171 199 228 239 270 340 364 436 479 587 895 997 1068 1092 1129 1198 1378 1404 1415 1423 1436 1440 2913 2917 2981 2985 2997 3025", "poses_and_their_eV_above_it_on_the_structures_mesh": [["N to 1 Mo; Si to 2 Mo and 1 Si", 0.0], ["N to 1 Si; Si to 2 Mo and 2 Si", 0.05], ["N to 1 Si; Si to 3 Mo and 2 Si", 0.27]], "structure_Å": "C1 0.00 0.00 2.75; H2 -0.58 -0.86 2.40; H3 0.30 -0.18 3.80; H4 -0.64 0.89 2.70; N5 1.21 0.19 1.92; C6 1.97 1.32 2.51; H7 1.35 2.23 2.47; H8 2.23 1.10 3.56; H9 2.89 1.51 1.94; Si10 2.18 -1.34 1.61; Br11 3.06 -1.89 3.64; Mo(s) 1.07 0.44 -0.44; Mo(s) 1.87 -2.61 -0.48; Si(s) 3.59 -0.38 -0.01"}, "run_times": ["a search for a fragment's poses with the learned potential PET-MAD (83 atoms): 593 s on 16 vCPUs (Intel Xeon).", "relaxations with a learned potential, and not DFT (83 atoms): 22 s on one shared H100.", "rev-vdW-DF2 relaxation of a slab, 6 runs (72 to 83 atoms): 31 to 340 s each on 16 vCPUs (AMD EPYC, Intel Xeon).", "rev-vdW-DF2 single point on a slab, with a search for lower electronic states, 4 runs (72 to 83 atoms): 19 to 633 s each on 16 vCPUs (AMD EPYC, Intel Xeon).", "r²SCAN+rVV10 single point on a slab, with a search for lower electronic states, 2 runs (72 to 83 atoms): 95 to 527 s each on 16 vCPUs (AMD EPYC, Intel Xeon).", "optB88-vdW single point on a slab, with a search for lower electronic states, 2 runs (72 to 83 atoms): 30 to 49 s each on 16 vCPUs (AMD EPYC).", "RPBE single point on a slab, with a search for lower electronic states, 2 runs (72 to 83 atoms): 39 to 41 s each on 16 vCPUs (AMD EPYC).", "rev-vdW-DF2 force constants of an adsorbate by finite differences in the DFT code, 2 runs (83 atoms): 568 to 618 s each on 16 vCPUs (AMD EPYC, Intel Xeon)."]}